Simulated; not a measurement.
{"formula": "Sr2Hf3O8", "space_group": "C2/m", "property": "point defect", "of": {"defect": "Sr on Hf's site", "site": ["Hf", "4h", 0, 0.2629, 0.5]}, "method": {"name": "r²SCAN supercell at one k-point, searched from several starting structures in PBEsol, relaxed in VASP, given its energies by single points in our DFT code, corrected for its size, and set against HSE06's band edges", "program": "VASP 6.6.1 for the supercells' structures, with our DFT code for their energies, our DFT code for the band edges and the permittivity, and pydefect 0.10.1 for the correction", "known_error": "This sort of defect wasn't checked systematically, but donors' levels deeper than 0.1 eV were 0.4 eV from measured ones on average, and anion vacancies' 0.6 eV, and localised holes were up to 0.8 eV too deep; formation energies were 0.5 eV off for Schottky and Frenkel pairs, nearly all in halides, and a like calculation of neutral oxygen vacancies was 0.8 eV off. All those tests but the oxygen vacancies' had VASP's energies for the supercells, and not our DFT code's. The cells weren't relaxed again in our DFT code, which would usually change the energies only slightly. A capture's relaxation and emission peak are more sensitive to that."}, "notes": ["Each charge's spin was chosen at a k-point that splits degenerate levels, and in PBEsol unless another came close there, so a higher one may be the true one. Only the nearest neighbours are listed, so longer bonds may be left out. HSE06 often makes so wide a gap too narrow, by a few tenths of an eV or, in the widest, by over 2 eV, so levels may lie further from one edge or both than is given, and one just inside the true gap may be missed. The edges' error also passes into the formation energies of charged states, and of those with a shallow or localised carrier.", "The remaining notes are on the crystal's structure and ground state.", "The gap in r²SCAN is typically 20 to 30% too narrow, by our tests."], "caution": "Some of these results are doubtful; see the notes after them.", "structure": {"cell": {"a": 11.859, "b": 6.515, "c": 5.451, "beta": 110.71}, "sites": [["Sr", "4i", 0.2798, 0, 0.8409], ["Hf", "2a", 0, 0, 0], ["Hf", "4h", 0, 0.2629, 0.5], ["O", "4i", 0.0961, 0, 0.4071], ["O", "4i", 0.3969, 0, 0.5445], ["O", "8j", 0.1027, 0.2169, 0.8912]], "relaxed_in": "r²SCAN", "starting_structure": "a calculated one from the Alexandria database"}, "values": {"host_band_gap_eV": 5.95, "stable_charges": null, "transition_levels": [{"charges": "0/-1", "above_valence_band_eV": null, "below_conduction_band_eV": null}, {"charges": "-1/-2", "above_valence_band_eV": 1.67, "below_conduction_band_eV": 4.28, "kind": "hole localised at the defect"}], "formation_energy_with_fermi_level_at_valence_band_top_eV": {"0": null, "-1": 5.45, "-2": 7.13}, "formation_energy_with_fermi_level_in_mid_gap_eV": 1.18, "growth_for_these_energies": {"favours_the_defect": "most", "chemical_potentials_from_elements_at_0_K_eV": {"Sr": -5.75, "Hf": -9.21}, "in_equilibrium_with": ["the phases into which the crystal would decompose, in its place", "O₂ gas at 1000 K and 1 bar", "solid HfO₂ from the Materials Project", "solid SrHfO₃ from the Materials Project"]}, "opposite_growth": {"chemical_potentials_from_elements_at_0_K_eV": {"Sr": -1.18, "Hf": -0.06}, "in_equilibrium_with": ["the phases into which the crystal would decompose, in its place", "solid HfO₂ from the Materials Project", "solid SrHfO₃ from the Materials Project", "solid Hf₆O (structure by analogy)"], "adds_to_formation_energy_eV": 4.57}, "unpaired_electrons": {"-1": 1, "-2": 0}, "capture_of_a_carrier": {"charge_before": -1, "captures": "electron", "zero_phonon_line_eV": 4.28, "relaxation_energy_eV": 1.28, "mean_phonon_energy_meV": 46, "huang_rhys_factor": 27.7, "classical_barrier_to_nonradiative_capture_eV": 1.75, "emission_peak_if_radiative_eV": 3.0, "emission_width_at_300_K_eV": 0.68}}, "ground_state": {"method": "r²SCAN", "program": "our DFT code", "energy_above_hull_meV_per_atom": 69, "magnetic_order": "none"}, "notes_on_the_results": {"notes": ["Charges from +4 to −2 were calculated, in a supercell of 65 atoms whose images lie 9.9 Å apart. There, at one mean-value k-point, away from Γ, VASP relaxed 32 defect structures with PBEsol, and then, with r²SCAN, the best at each charge that the defect held. A relaxation stops, often at its first step in the second functional, once it is predicted to gain under 4 meV more in the first or 8 meV in the second, and that gain is counted. One that runs out of steps may have up to 50 meV left. The size correction (after Kumagai and Oba) uses a static permittivity of 9.4 to 17.6 by axis. Of two sites it is on the one that is lowest at a charge of −2, by 0.43 eV in PBEsol. Its other charges were started only there, and on another site its levels may differ.", "Aligned by the mean electrostatic potential, HSE06's valence-band top lies 0.73 eV below r²SCAN's, and its conduction-band bottom 0.37 eV above r²SCAN's, whose gap is 4.86 eV with the supercell's settings. These values leave out spin–orbit coupling, which hardly changes the ground state's gap. Unless it is said below, a deep level stays put while those edges move, so its depth changes by that edge's shift.", "The formation energies and levels are from single points in our DFT code with r²SCAN, at the same k-point, on the structures that VASP relaxed: the perfect cell's and the defect's at charges of +4, +3, +2, +1, 0, −1 and −2, and also as the trapped hole distorts it. The elements' energies are our DFT code's too, as the chemical potentials are. The structures, the spins, the orbitals that decide which states count and the relaxation that follows a capture are VASP's. So are r²SCAN's own gap and band edges above, and the energy by which the perfect crystal traps a carrier, which therefore compares only roughly with the energies here.", "The level (0/−1) isn't given: a further hole may well be held like the one before it, but this method can't show how deeply. At the level (−1/−2) the hole is localised on a single O (one with 1 Hf and 2 Sr neighbours). Its energy is taken from the orbital that it empties, in the distorted cell with that orbital filled, since r²SCAN would spread it out, and moves with the valence-band top from r²SCAN to HSE06.", "At a charge of −2, it has 6 O at 2.38 to 2.54 Å, where Hf had 6 O at 2.04 to 2.21 Å. At a charge of +1, with one unpaired electron and 60% of the atoms' spin on one O, it has 6 O at 2.31 to 2.52 Å, where Hf had 6 O at 2.04 to 2.21 Å, and one O atom has moved 2.6 Å off its site, and two O have formed a bond of 1.49 Å. At a charge of +3, with one unpaired electron and 87% of the atoms' spin on two O, it has 6 O at 2.29 to 2.67 Å, where Hf had 6 O at 2.04 to 2.21 Å, and lies 0.3 Å off the site, and one O atom has moved 2.0 Å off its site, and two O have formed a bond of 1.48 Å. At a charge of +4, with two unpaired electrons and 77% of the atoms' spin on three O, it has 6 O at 2.39 to 2.69 Å, where Hf had 6 O at 2.04 to 2.21 Å, and one O atom has moved 2.0 Å off its site, and two O have formed a bond of 1.47 Å. At a charge of −1 the defect has the localised hole. 80% of its orbital is on one O. The O's bond to Hf, of 1.94 Å, lengthens by 0.18 Å, and its 2 bonds to Sr, of 2.39 to 2.41 Å, lengthen by 0.11 Å.", "At a charge of +2 it or the atoms near it can rearrange, but the best such structure that was found misses being stable by 0.33 eV where it comes nearest: it has 6 O at 2.32 to 2.51 Å, where Hf had 6 O at 2.04 to 2.21 Å, and lies 0.3 Å off the site, and one O atom has moved 2.4 Å off its site, and two O have formed a bond of 1.45 Å.", "These energies put the crystal 69 meV per atom above its competing phases of other formulas, so it is taken as level with them, which narrows the chemical potentials' range or fixes them.", "At a charge of −1 the defect can capture an electron from the conduction-band bottom, which frees 4.28 eV. The atoms then move, by 3.6 amu^½ Å in mass-weighted distance, and give 1.28 eV to phonons, so the emission peaks at 3.00 eV. Of that relaxation, 0.43 eV is the correction for the cell's size, mostly for the ions' polarisation beyond it. The motion and its forces are only those within the cell. By the forces that set off that motion, the phonons' mean energy is 46 meV, and so the Huang–Rhys factor is 28. That makes the band 0.57 eV wide at half its height in the cold, and 0.68 eV at 300 K. The two states' parabolas cross 1.7 eV up, which is the classical barrier to capture without light. Any error in HSE06's gap passes into these energies. Stiff modes rule the phonons' mean energy, so the Huang–Rhys factor is a lower bound. The electron is taken from its band's edge, though by this method it first traps itself in this crystal, by 0.34 eV, which would lower the zero-phonon line by as much. In our tests in GaN, this method's emission peaks were 0.15 to 0.9 eV too low.", "These further numbers aren't settled. A state at a charge of 0 isn't counted, since this method can't put a further, loosely held hole on the same footing as the trapped first one. If it is counted, then by r²SCAN's own states, at +4, +3, +2, +1, 0, −1 and −2, without the trapped one, (+1/0) lies 0.54 eV above the valence-band top, and (0/−1) lies 0.94 eV above the valence-band top.", "At a charge of +1, but for the move of the valence-band top to HSE06's, holes are bound hardly more deeply than in the perfect crystal, if at all, and may lie on the host. So that charge isn't counted. The closed shell at a charge of +2 came out unstable beside a stable open one, from whose structure it wasn't started. So a lower form or spin of it may have been missed, and its energy and levels aren't settled. By this method a hole also traps itself in the perfect crystal, by 0.79 eV, so no more than the rest of its depth binds it to the defect. Whether a charge more positive than 0 is stable isn't known, since that turns on an energy that this method can't give.", "These numbers aren't settled, and are only for information. The charges that came out stable are +4, +3, +1, −1 and −2.", "O₂ is taken as no richer than at 1000 K and 1 bar, and all else is at 0 K. With the Fermi level less than 2.39 eV below the conduction-band bottom its energy is below zero, so it would form until it had pushed the Fermi level back. No growth is in equilibrium with so unstable a crystal. Its own atoms' chemical potentials are on average 0.07 eV higher than those that are used, and one element's may be many times that, which would shift the formation energies, but not the levels. The supercell's shape and volume were held, and the strain around this Sr reaches its images, so the formation energies may be too high or too low.", "At one or more charges, the potentials at the distant atoms, on which the correction for the supercell's size is aligned, disagree among themselves. So that correction is unusually uncertain there, and the values that it's likeliest to spoil aren't given."]}, "run_times": {"this_property": ["Our DFT code, r²SCAN single point, 10 runs: from 8 s (13 atoms, 48 k-points) to 3.3 min (65 atoms, 1 k-point, spin-polarised, charged cell) on 4 vCPUs (Intel Xeon), summing to 14 min.", "Our DFT code, HSE06 single point with band energies (13 atoms, 30 k-points, bands at 5 k-points): 40 s on 16 vCPUs (AMD EPYC).", "Our DFT code, r²SCAN single point with band energies (13 atoms, 135 k-points, bands at 4 k-points): 20 s on 4 vCPUs (Intel Xeon 6975P-C).", "Our DFT code, r²SCAN DFPT Γ-point phonons, permittivity and Born charges with their ground state (13 atoms, 48 k-points, further k-points of its own for the field's response): 5 s on one H100 GPU.", "pydefect, finite-size charge corrections, 42 runs: 1 to 4 s each on 4 vCPUs, summing to 1.8 min.", "Our DFT code, r²SCAN single point with band energies (13 atoms, 135 k-points, bands at 15 k-points): 49 s on 4 vCPUs (Intel Xeon).", "Its runs, timed or not, include those on the perfect crystal, and any on an element, but not those behind its hull of competing phases."]}}